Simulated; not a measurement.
{"formula": "SrIn2As2", "space_group": "P6_3/mmc", "property": "band gap", "method": {"name": "HSE06, without phonons or spin–orbit coupling, but for the values that name the coupling", "program": "dft"}, "notes": ["The change that spin–orbit coupling makes to the gap is from HSE06 made self-consistent with it."], "caution": "The crystal's structure or ground state is in some doubt; see the notes after the results.", "values": {"band_gap_eV": 0.27, "gap_type": "direct", "valence_top_at": "Γ", "conduction_bottom_at": "Γ", "least_direct_gap_eV": 0.27, "band_gap_with_spin_orbit_eV": 0.25, "least_direct_gap_with_spin_orbit_eV": 0.25}, "structure": {"cell": {"a": 4.229, "c": 18.13}, "sites": [["Sr", "2a", 0, 0, 0], ["In", "4f", "1/3", "2/3", 0.1733], ["As", "4f", "1/3", "2/3", 0.6087]], "relaxed_in": "r²SCAN+rVV10", "starting_structure": "a calculated one from the Materials Project"}, "ground_state": {"method": "r²SCAN+rVV10", "program": "dft", "energy_above_hull_meV_per_atom": 0, "band_gap_eV": 0.1, "magnetic_order": "none"}, "notes_on_the_results": {"notes": ["The remaining notes are on the crystal's structure and ground state.", "Learned potentials relaxed some other structures of this formula and put them higher, and DFT didn't calculate them, so one may still be lower."], "on_the_method": {"known_error": "In our tests on 27 semiconductors to which it gave under 1 eV, HSE06 missed the measured gap by 0.2 eV on average."}}, "run_times": {"this_property": ["HSE06 single point, 2 runs (10 atoms): 9 s (25 k-points) and 17 s (98 k-points) on 16 vCPUs (AMD EPYC).", "HSE06 single point with band energies, 5 runs (10 atoms, bands at 3 k-points): from 16 s (25 k-points) to 68 s (98 k-points) on 16 vCPUs, summing to 2.4 min.", "r²SCAN+SOC single point with band energies (10 atoms, 128 k-points, with a search for the band edges over many further k-points): 18 s on 16 vCPUs (AMD EPYC).", "HSE06+SOC single point (10 atoms, 25 k-points): 68 s on 16 vCPUs (AMD EPYC).", "HSE06+SOC single point with band energies, 3 runs (10 atoms, 25 k-points, bands at 3 k-points): 77 to 81 s each on 32 vCPUs (AMD EPYC), summing to 3.9 min.", "r²SCAN single point, 2 runs (10 atoms): 4 s (72 k-points) and 11 s (162 k-points) on 4 vCPUs.", "r²SCAN single point with band energies, 3 runs (10 atoms, 128 k-points): from 10 s (bands at 3 k-points) to 20 s (bands at 66 k-points) on 4 vCPUs (AMD EPYC), summing to 40 s.", "Together these used 3.3 vCPU-hours."]}}